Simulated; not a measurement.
{"fragment": "MoH", "formula": "MoH", "face": "Mo(111)", "about": "Part of a network of reactions for the thermal atomic layer deposition of Mo on itself. The slab was cut from the crystal at rev-vdW-DF2's lattice (a = 3.149 Å), and is 9.7 Å thick, with its lowest 50% of atoms held. In rev-vdW-DF2 its surface energy is 8% above that of the lowest face that was tried, (110). In rev-vdW-DF2's tests of this slab with Cl, CO and an adatom, a finer k-mesh than the energies' moved an energy of adsorption by up to 0.03 eV (1.5%), a wider cell (where the site was the same) by 0.010 eV (0.6%), and more held layers by 0.06 eV (3.7%), where the percentages are of those energies' mean size.", "method": "Plane-wave PAW DFT. rev-vdW-DF2 made the structures and vibrations, from starts that learned potentials proposed, and r²SCAN+rVV10, optB88-vdW and RPBE are single points on those structures. optB88-vdW is close kin to rev-vdW-DF2, so their agreement shows little, and RPBE has no dispersion, so it binds large fragments too weakly. A star marks what is adsorbed. Each fragment is alone in its cell on a clean face, where a film that grows is crowded and rough. Energies are electronic, with no zero-point energy unless they say so. The slab is Mo84, with its lowest 42 atoms held, in a cell of 1.20 nm² by 25 Å, with a dipole correction. Its k-mesh is 2×2 shifted for structures and 3×3 shifted for energies, which are extrapolated from a Gaussian smearing of 0.2 eV. Each energy had a search for lower electronic states. rev-vdW-DF2's also tested for a magnet, and the other methods have spin only where it found one. Free molecules and solids were relaxed in rev-vdW-DF2 too, in cells and meshes of their own, and each method has one cutoff for them and the slab. Atoms count as bonded within 1.22 times the sum of their covalent radii plus 0.1 Å, and hollows of different stacking aren't told apart. Wavenumbers are with the slab held still, so by the reduced mass the stretch of a bond to one of its atoms is too low, by up to about half where that atom is much the lighter.", "search": "The learned potential PET-MAD relaxed 32 starts, which were made by docking it at random sites. It then tried 16 changes to the lowest. Another learned potential relaxed 48 more starts. DFT relaxed 2 of the proposed structures.", "known_errors": ["Against 9 binding energies of H, O and small molecules on Ru, Rh and Ir, derived from measurements, the mean absolute error was 0.33 eV (29% of the mean size) in rev-vdW-DF2, 0.49 (43%) in r²SCAN+rVV10, 0.33 (29%) in optB88-vdW and 0.29 (25%) in RPBE. In rev-vdW-DF2, all of them were too strong. RPBE's error is mostly that of NH₃ and two alkanes, which it binds too weakly or not at all. In rev-vdW-DF2, 7 differences between them of over 0.2 eV (0.61 on average) were 25% off, and 100% had the right sign. So rev-vdW-DF2 missed our pass mark (0.2 eV and 25%, with differences under 50% off and 85% right in sign). Trends between faces are barely tested. No measured case had a halogen, a precursor or a large ligand, or was on Mo or a compound.", "In all 26 whole reactions that were checked against tabulated enthalpies (of metal halides, carbonyls and RuO₄), all four methods put the way from the gaseous precursor to the film too far uphill, by a mean 1.6 to 1.9 eV a molecule (47% to 57% of the mean size). Their spread doesn't show this error, and how it's shared among the steps is unknown.", "A random 75 early fragments were searched again, about three times as hard and from another seed. In rev-vdW-DF2 that found a state over 0.1 eV lower (3% of a mean formation energy) in 6 of them, by at most 0.8 eV. The larger ones among them had had about 50 to 65 starts on PET-MAD, where later ones have 112."], "first_starts_that_became_something_else_on_PET-MAD": {"Mo* + H*": 2}, "formation_energy_eV": {"reaction": "Mo(solid) + 0.5 H2(g) → MoH*", "rev-vdW-DF2": -0.42, "r²SCAN+rVV10": -0.52, "optB88-vdW": -0.41, "RPBE": -0.38, "range": "0.14 eV, 32% of their mean size (0.11 eV without RPBE)", "signs": "agree"}, "in_rev-vdW-DF2": {"bonded": "Mo to 7 Mo; H to 1 Mo", "bonds_to_the_slab_Å": {"Mo1–Mo(s)": [2.42, 2.65, 2.68, 2.68, 3.01, 3.01, 3.09], "H2–Mo(s)": [1.92]}, "own_bonds_Å": {"Mo1–H2": 1.89}, "bader_charge_e": -0.36, "bader_charges_e": {"Mo1": 0.1, "H2": -0.46}, "work_function_eV": {"clean": 4.27, "with_it": 4.38}, "d_band_centre_of_the_bonded_atoms_when_clean_eV": -0.17, "largest_move_of_a_slab_atom_Å": 0.12, "wavenumbers_cm-1": "117 138 208 338 1123 1280", "poses_and_their_eV_above_it_on_the_structures_mesh": [["Mo to 7 Mo; H to 1 Mo", 0.0], ["Mo to 7 Mo; H to 2 Mo", 0.1]], "structure_Å": "Mo1 0.00 0.00 0.86; H2 -0.55 1.54 1.81; Mo(s) 0.01 -0.04 -1.56; Mo(s) 1.72 1.92 -0.69; Mo(s) -2.54 0.45 -0.69; Mo(s) 0.87 -2.52 -0.69; Mo(s) -0.83 2.40 0.12; Mo(s) 2.50 -0.53 0.06; Mo(s) -1.63 -1.97 0.06"}, "run_times": ["a search for a fragment's poses with the learned potential PET-MAD (86 atoms): 184 s on 16 vCPUs (Intel Xeon).", "relaxations with a learned potential, and not DFT (86 atoms): 7 s on one shared H100.", "rev-vdW-DF2 relaxation of a slab, 3 runs (84 to 86 atoms): 71 to 403 s each on 16 vCPUs (Intel Xeon).", "rev-vdW-DF2 single point on a slab, with a search for lower electronic states, 3 runs (84 to 86 atoms): 55 to 929 s each on 16 vCPUs (AMD EPYC, Intel Xeon).", "r²SCAN+rVV10 single point on a slab, with a search for lower electronic states, 2 runs (84 to 86 atoms): 183 to 270 s each on 16 vCPUs (AMD EPYC, Intel Xeon).", "optB88-vdW single point on a slab, with a search for lower electronic states, 2 runs (84 to 86 atoms): 81 to 157 s each on 16 vCPUs (Intel Xeon).", "RPBE single point on a slab, with a search for lower electronic states, 2 runs (84 to 86 atoms): 168 to 252 s each on 16 vCPUs (Intel Xeon).", "rev-vdW-DF2 force constants of an adsorbate by finite differences in the DFT code (86 atoms): 214 s on 16 vCPUs (AMD EPYC)."]}